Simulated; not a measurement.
{"formula": "BaMgBiI", "space_group": "R-3m", "property": "band gap", "method": {"name": "HSE06, without phonons or spin–orbit coupling, but for the values that name the coupling", "program": "dft", "known_error": "In our tests on 56 compounds of Tl, Pb or Bi, HSE06 without spin–orbit coupling missed the measured gap by 0.5 eV on average, and was usually too wide."}, "notes": ["The change that spin–orbit coupling makes to the gap is from HSE06 made self-consistent with it.", "In our tests on 16 gaps under 4 eV, HSE06 with the coupling was 0.2 eV narrower than measured on average, and it can be 1 eV narrower in an ionic crystal.", "Coordinates of k are in the reciprocal axes of the conventional cell."], "values": {"band_gap_eV": 1.73, "gap_type": "indirect, but nearly direct", "valence_top_at": "Γ", "conduction_bottom_at": "zone-boundary point k = (0, 0.5, 1)", "least_direct_gap_eV": 1.74, "least_direct_gap_at": "Γ", "band_gap_with_spin_orbit_eV": 1.14, "least_direct_gap_with_spin_orbit_eV": 1.16}, "structure": {"cell": {"a": 4.913, "c": 45.726}, "sites": [["Ba", "6c", 0, 0, 0.09], ["Mg", "6c", 0, 0, 0.3113], ["Bi", "6c", 0, 0, 0.3757], ["I", "6c", 0, 0, 0.2019]], "relaxed_in": "r²SCAN+rVV10", "starting_structure": "a calculated one from the Alexandria database"}, "ground_state": {"method": "r²SCAN+rVV10", "program": "dft", "energy_above_hull_meV_per_atom": 46, "band_gap_eV": 1.53, "band_gap_with_spin_orbit_eV": 1.0, "magnetic_order": "none"}, "run_times": {"this_property": ["HSE06 single point with band energies (8 atoms, 49 k-points, bands at 3 k-points): 33 s on 16 vCPUs (Intel Xeon).", "HSE06 single point (8 atoms, 16 k-points): 9 s on 16 vCPUs (Intel Xeon).", "HSE06+SOC single point (8 atoms, 16 k-points): 54 s on 16 vCPUs (Intel Xeon).", "Together these used 26 vCPU-minutes."]}}